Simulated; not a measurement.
{"formula": "La6AuTe2", "space_group": "P-62m", "property": "orbital make-up of the electronic states", "method": {"name": "r²SCAN+rVV10, with Löwdin's projections of the states", "program": "our DFT code", "known_error": "In our tests on 61 crystals, our DFT code and VASP agreed within 0.05 eV on a centre and 1 point on a share nine times in ten, but another choice of orbitals often changes a share by 10 to 60% of itself, and typically moves a centre by 0.1 eV, or by 0.3 for an early metal's d and 0.7 for a metal's p."}, "notes": ["Our DFT code projects the states on free atoms' orbitals, made orthogonal by Löwdin's method, and our own script averages over energy, so counts and shares are approximate.", "A shell's centre is the mean energy of the middle 80% of its filled states, over all its element's atoms, and its marks are the means around their 10% and 90% points. Its count includes its share of the bonds, so a formally empty shell has one too.", "Energies are from the Fermi level, and states are counted down to −12 eV, or −17 for La 5d, Te 5s and Te 5p. A shell may have gaps between its marks, so its centre is a mean and needn't be a level. Weight in a distant band can pull a mark far out, and the centre too.", "Densities of states are of both spins, and are converged to about 5%, except beside narrow peaks and in dips. Those at the Fermi level are averaged over about 0.1 eV, so beside a steep edge they take in its tail.", "The rest of the states lies in shells that aren't named, such as most elements' outer s, or in no orbital, as between the atoms. Most metals' empty p shells aren't projected on, so their neighbours' counts and shares take in part of that weight.", "The d shell of La is wide enough to take in part of the neighbours' states, so its weight in the filled states and at the Fermi level can be too high.", "The f shell of La is empty in the free atom, so its count is mixed in from other states, and its weight in the filled states and at the Fermi level depends much on the projection.", "These states are calculated without spin–orbit coupling, which would split Au 5d and Te 5p."], "caution": "The crystal's structure or ground state is in some doubt; see the notes after the results.", "structure": {"cell": {"a": 8.89, "c": 4.147}, "sites": [["La", "3f", 0.4204, 0, 0], ["La", "3g", 0.7473, 0, 0.5], ["Au", "1a", 0, 0, 0], ["Te", "2d", "1/3", "2/3", 0.5]], "relaxed_in": "r²SCAN+rVV10", "starting_structure": "a calculated one from the Alexandria database"}, "values": {"filled_shells": {"La 5d": {"electrons_per_atom": 2.3, "centre_eV": -1.65, "lower_mark_eV": -5.1, "upper_mark_eV": -0.2}, "La 4f": {"electrons_per_atom": 0.1, "centre_eV": -1.41, "lower_mark_eV": -4.6, "upper_mark_eV": -0.1}, "Au 5d": {"electrons_per_atom": 9.4, "centre_eV": -5.13, "lower_mark_eV": -5.3, "upper_mark_eV": -4.9}, "Te 5s": {"electrons_per_atom": 1.6, "centre_eV": -12.1, "lower_mark_eV": -12.3, "upper_mark_eV": -11.8}, "Te 5p": {"electrons_per_atom": 4.2, "centre_eV": -3.97, "lower_mark_eV": -4.6, "upper_mark_eV": -2.8}}, "states_at_the_fermi_level_per_eV_per_atom": 0.84, "mean_states_per_eV_per_atom_in_ranges_from_the_fermi_level": {"−1.5 to 0 eV": 0.9, "−0.3 to 0 eV": 0.78, "0 to 0.3 eV": 0.99, "0 to 1.5 eV": 1.28}, "shares_at_the_fermi_level_percent": {"La 5d": 75, "La 4f": 8, "Te 5p": 2, "Au 5d": 1, "the rest": 14}, "states_at_the_fermi_level_per_eV_per_atom_of_its_element": {"La 5d": 0.94, "La 4f": 0.1, "Au 5d": 0.08, "Te 5s": 0.013, "Te 5p": 0.068}}, "ground_state": {"method": "r²SCAN+rVV10", "program": "our DFT code", "energy_above_hull_meV_per_atom": 19, "magnetic_order": "ferromagnetic", "kind_of_order_is_decided_in_this_method": false}, "notes_on_the_results": {"notes": ["Within 1.5 eV of the Fermi level the density of states, per eV and atom and averaged over about 0.1 eV, is highest (2.39) at the upper end of that range. Within 1.5 eV of the Fermi level it is lowest (0.32) at the lower end of that range.", "The remaining notes are on the crystal's structure and ground state.", "The magnetic order is undecided, since the lowest states are too close to rank with confidence. DFT often gives a metal weak moments that the real one lacks, so this one's may not be real.", "In its magnetic order, a distortion shifts atoms by up to 0.01 Å, which is averaged out in the structure that is given."]}, "run_times": {"this_property": ["Our DFT code, r²SCAN+rVV10 single point with density of states, 2 runs (9 atoms, 225 k-points, 1,296-point k-mesh for the density of states, spin-polarised): 4.0 to 4.4 min each on 16 vCPUs (AMD EPYC).", "Our DFT code, r²SCAN+rVV10 single point with density of states (9 atoms, 637 k-points, 1,296-point k-mesh for the density of states, spin-polarised): 10 min on 32 vCPUs (AMD EPYC).", "Together these used 7.7 vCPU-hours."]}}